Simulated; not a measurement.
{"formula": "RuSe2", "space_group": "Pa-3", "property": "the gap and the moments in a hybrid functional", "method": {"name": "a hybrid functional, starting from the crystal as relaxed in r²SCAN", "program": "dft", "settings": {"hybrid": "r2SCAN0"}, "run_in": "r²SCAN0", "as_run": ["The DFT code calculated the crystal as relaxed in r²SCAN, with no atom moved, in r²SCAN0, which has 25% exact exchange at every range, with the rest of exchange and correlation from r²SCAN."], "in_general": "Bands and any moments are made self-consistent in the hybrid from the ground state's magnetic order, with atoms held and without spin–orbit coupling. The less a crystal screens, the more exact exchange it needs. In our tests against 125 nonmagnetic solids' measured gaps, HSE06 was mostly nearer where PBE0 gave under 5 eV, which averaged 0.5 too wide. PBE0 was nearer above. Beyond 6.5 eV both fell short. The DFT code gives the levels and the moments, and our own scripts find the band edges among them."}, "notes": ["The DFT code calculated the crystal as relaxed in r²SCAN, with no atom moved, in r²SCAN0, which has 25% exact exchange at every range, with the rest of exchange and correlation from r²SCAN."], "values": {"band_gap_by_r²SCAN0_in_eV": 2.09}, "structure": {"cell": {"a": 5.971}, "sites": [["Ru", "4a", 0, 0, 0], ["Se", "8c", 0.3803, 0.3803, 0.3803]], "relaxed_in": "r²SCAN", "starting_structure": "a measured one from the Crystallography Open Database"}, "notes_on_the_results": {"notes": ["Band gap (r²SCAN0): 2.09 eV, indirect, from a point near k = (0.4, 0, 0) to Γ. The least direct gap is 2.18 eV, at Γ. r²SCAN's own gap is 0.50 eV, and its least direct gap is 0.81 eV. Here k is in the reciprocal axes of the conventional cell."]}, "run_times": {"this_calculation": ["r²SCAN0 single point (12 atoms, 5×5×5 k-mesh): 38 s on 16 vCPUs (Intel Xeon).", "r²SCAN0 single point with band energies (12 atoms, 5×5×5 k-mesh, bands at 2 k-points): 54 s on 16 vCPUs (AMD EPYC).", "Together these used 25 vCPU-minutes."]}}